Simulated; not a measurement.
{"formula": "Cd2GeSiAs4", "space_group": "I-4", "property": "point defect", "of": {"defect": "P on Si's site"}, "method": {"name": "r²SCAN+rVV10 supercell at one k-point, searched from several starting structures in PBEsol, corrected for its size, and set against HSE06's band edges", "program": "VASP 6.6.1, with our DFT code for the band edges and the permittivity, and pydefect 0.10.1 for the correction", "known_error": "Twenty donors' levels were 0.15 eV from measured ones on average, but the seven deeper than 0.1 eV were 0.4 off and the worst 1.4; formation energies were 0.5 eV off for Schottky and Frenkel pairs, nearly all in halides, and a like calculation of neutral oxygen vacancies was 0.8 eV off."}, "notes": ["Charges from +1 to −1 were calculated, in a supercell of 48 atoms whose images lie 10.9 Å apart. There, at one mean-value k-point, away from Γ, VASP relaxed eleven defect structures with PBEsol, and then, with r²SCAN+rVV10, the best at each charge that the defect held. A relaxation stops, often at its first step in the second functional, once it is predicted to gain under 4 meV more in the first or 8 meV in the second, and that gain is counted. One that runs out of steps may have up to 50 meV left. The size correction (after Kumagai and Oba) uses a static permittivity of 14.9 to 15.0 by axis.", "Only the nearest neighbours are listed, so longer bonds may be left out."], "caution": "The crystal's structure or ground state is in some doubt; see the notes after the results.", "structure": {"cell": {"a": 5.927, "c": 11.061}, "sites": [["Cd", "2a", 0, 0, 0], ["Cd", "2c", 0, 0.5, 0.25], ["Ge", "2b", 0, 0, 0.5], ["Si", "2d", 0, 0.5, 0.75], ["As", "8g", 0.2158, 0.2557, 0.6278]], "relaxed_in": "r²SCAN+rVV10", "starting_structure": "a calculated one from the Open Quantum Materials Database"}, "values": {"host_band_gap_eV": 1.01, "stable_charges": [1, 0], "transition_levels": [{"charges": "+1/0", "above_valence_band_eV": 1.0, "below_conduction_band_eV": 0.01, "kind": "shallow donor"}], "formation_energy_with_fermi_level_at_valence_band_top_eV": {"+1": 0.42, "0": 1.42, "-1": 2.58}, "formation_energy_with_fermi_level_in_mid_gap_eV": 0.92, "growth_for_these_energies": {"favours_the_defect": "most", "chemical_potentials_from_elements_at_0_K_eV": {"P": -0.21, "Si": -0.35}, "in_equilibrium_with": ["solid CdSiAs₂ from the Materials Project", "solid GeAs₂ from the Materials Project", "solid Cd₂GeAs₄ from the Materials Project", "solid CdSiP₂ from the Materials Project"]}}, "ground_state": {"method": "r²SCAN+rVV10", "program": "our DFT code", "energy_above_hull_meV_per_atom": 0, "magnetic_order": "none"}, "notes_on_the_results": {"notes": ["Aligned by the mean electrostatic potential, HSE06's valence-band top lies 0.16 eV below r²SCAN+rVV10's, and its conduction-band bottom 0.20 eV above r²SCAN+rVV10's, whose gap is 0.65 eV with the supercell's settings. Unless it is said below, a deep level stays put while those edges move, so its depth changes by that edge's shift.", "The level (+1/0) is shallow: no deeper state of its electron was found by a search that began in PBEsol, and a hydrogen-like model with a calculated band mass of 0.078 free-electron masses binds it by under 0.01 eV. No negative state was found to be stable in the gap (though the crossing (+1/−1) lies only 0.07 eV inside the conduction band).", "At a charge of +1, it has 4 As at 2.34 Å, where Si had 4 As at 2.36 Å.", "At a charge of −1 it or the atoms near it can rearrange, but the best such structure that was found misses being stable by 0.14 eV where it comes nearest: it has 4 As at 2.34 to 2.56 Å, where Si had 4 As at 2.36 Å, and lies 0.4 Å off the site.", "The remaining notes are on the crystal's structure and ground state.", "At its size, the gap in r²SCAN+rVV10 is typically 20 to 40% too narrow, by our tests, and can be under half the real one."]}, "run_times": {"this_property": ["Our DFT code, r²SCAN single point, 2 runs (8 atoms): 8 s (4×4×4 k-mesh) and 16 s (200 k-points) on 4 vCPUs (AMD EPYC).", "Our DFT code, r²SCAN single point with band energies, 3 runs (8 atoms): from 13 s (128 k-points, bands at 3 k-points) to 30 s (128 k-points, bands at 97 k-points) on 4 vCPUs (AMD EPYC), summing to 56 s.", "Our DFT code, HSE06 single point with band energies (8 atoms, 75 k-points, bands at 2 k-points): 71 s on 16 vCPUs (AMD EPYC).", "Our DFT code, r²SCAN DFPT Γ-point phonons, permittivity and Born charges with their ground state (8 atoms, 200 k-points, further k-points of its own for the field's response): 2.4 min on 16 vCPUs (AMD EPYC).", "pydefect, finite-size charge corrections, 14 runs: 2 to 3 s each on 4 vCPUs (AMD EPYC), summing to 36 s.", "Its runs, timed or not, include those on the perfect crystal, and any on an element, but not those behind its hull of competing phases."]}}